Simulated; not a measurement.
{"formula": "Cu0.875Ag0.125AlTe2", "space_group": "I-42d", "property": "random alloy", "of": {"alloy": "Cu1-xAgxAlTe2", "x": 0.125}, "method": {"name": "r²SCAN+rVV10 on a special quasirandom cell of 96 atoms, at 0 K and without the entropy of mixing; the gap is HSE06's without spin–orbit coupling, self-consistent on one k-point, plus what a dense mesh adds in the end members, and with degenerate band edges averaged", "program": "The DFT code, and icet 4.0 for the arrangement", "known_error": "In our tests on 14 alloys of tetrahedral semiconductors, the gap (with spin–orbit coupling, where that was calculated) was on average 0.2 eV narrower than the measured one (mostly at low temperature); and six alloys' interaction parameters lay on average 0.03 eV from those fitted to phase diagrams, usually above."}, "notes": ["A point with no name holds a band edge of an end member, and in the alloy may lie on a valley's slope.", "The gap with spin–orbit coupling is HSE06's, less the 0.15 eV that the coupling takes from the end members' gaps in r²SCAN+rVV10, in proportion.", "In our tests two codes' mixing energies differed by up to 1.3 meV per atom, which here would be 0.05 eV in the interaction parameter.", "The cell holds only 3 Ag atoms, so it is a rough stand-in for a random alloy, above all for the bowing.", "The distances are means over each shared site's 4 nearest atoms.", "The formation energy is relative to fcc Cu, fcc Ag, fcc Al and trigonal Te.", "Coordinates of k are in the reciprocal axes of the conventional cell."], "values": {"band_gap_eV": 2.21, "band_gap_with_spin_orbit_eV": 2.06, "gap_type": "direct", "valence_top_at": "Γ", "conduction_bottom_at": "Γ", "gaps_to_the_conduction_edge_at_other_points_eV": {"near k = (0.06, 0, 1)": 2.34, "zone-boundary point k = (0.5, 0.5, 0)": 2.38}, "bowing_at_this_x_eV": 0.31, "end_members_gaps_in_this_structure_eV": {"CuAlTe2": 2.27, "AgAlTe2": 2.12}, "mixing_energy_meV_per_atom": 3.1, "interaction_parameter_eV_per_shared_site": 0.112, "formation_energy_eV_per_atom": -0.395, "density_g_per_cm3": 5.32, "volume_Å3_per_atom": 27.41, "volume_above_vegards_law_percent": 0.0, "mean_nearest_neighbour_distances_Å": {"Cu–Te": 2.57, "Ag–Te": 2.73}}, "structure": {"cell": {"a": 6.048, "c": 11.991}, "sites": [[{"Cu": 0.875, "Ag": 0.125}, "4a", 0, 0, 0], ["Al", "4b", 0, 0, 0.5], ["Te", "8d", 0.2445, 0.25, 0.125]], "relaxed_in": "r²SCAN+rVV10", "starting_structure": "one between the relaxed CuAlTe2 and AgAlTe2, both begun in the structure of CuAlTe2, which is a calculated one from the Materials Project"}, "ground_state": {"method": "r²SCAN+rVV10", "program": "dft", "energy_above_hull_meV_per_atom": 3}, "notes_on_the_results": {"notes": ["The structure is the supercell's average, in CuAlTe2's symmetry, and the atoms lie up to 0.20 Å from its sites. A learned potential took the relaxation's first steps, and DFT finished it."]}, "run_times": {"this_property": ["r²SCAN+rVV10 single point, 4 runs (8 atoms): from 4 s (32 k-points) to 13 s (96 k-points) on 4 vCPUs (AMD EPYC), summing to 31 s.", "r²SCAN+rVV10 relaxation (8 atoms, 75 k-points, 5 steps): 21 s on 4 vCPUs (AMD EPYC).", "r²SCAN+rVV10 single point with band energies, 2 runs (8 atoms, 75 k-points): 8 s (bands at 30 k-points) and 10 s (bands at 49 k-points) on 4 vCPUs (AMD EPYC).", "r²SCAN+rVV10+SOC single point with band energies (8 atoms, 32 k-points, bands at 9 k-points): 31 s on 4 vCPUs (AMD EPYC).", "r²SCAN+rVV10+SOC single point with band energies (8 atoms, 32 k-points, with a search for the band edges over many further k-points): 13 s on 16 vCPUs (AMD EPYC).", "The learned potential PET-MAD, first guess at the structure, which DFT may not use (8 atoms): 13 s on 4 vCPUs (AMD EPYC).", "r²SCAN+rVV10 single point, 4 runs (8 atoms): from 9 s (36 k-points, spin-polarised) to 30 s (96 k-points) on 4 vCPUs (Intel Xeon), summing to 72 s.", "r²SCAN+rVV10 relaxation, 2 runs (8 atoms): 11 s (32 k-points, 4 steps) and 27 s (36 k-points, 5 steps) on 4 vCPUs (Intel Xeon).", "r²SCAN+rVV10 relaxation (96 atoms, 2×2×2 k-mesh, 4 steps): 4.0 min on 16 vCPUs (Intel Xeon).", "r²SCAN+rVV10 single point with band energies, 4 runs (8 atoms): from 5 s (36 k-points, bands at 3 k-points) to 18 s (12 k-points, bands at 4 k-points) on 4 vCPUs (Intel Xeon), summing to 54 s.", "r²SCAN+rVV10 single point with band energies (96 atoms, 1 k-point, bands at 7 k-points): 2.8 min on 16 vCPUs (Intel Xeon).", "The learned potential PET-MAD, relaxations of the shaken end members, with the choice of their supercell (96 atoms): 33 s on 4 vCPUs (Intel Xeon).", "HSE06 single point with band energies, 4 runs (8 atoms, bands at 4 k-points): from 24 s (12 k-points) to 61 s (75 k-points) on 16 vCPUs (Intel Xeon), summing to 2.9 min.", "icet and the learned potential PET-MAD, search for a special quasirandom structure, and its relaxation to start DFT from (96 atoms): 31 s on 4 vCPUs (Intel Xeon).", "r²SCAN+rVV10+SOC single point with band energies, 2 runs (8 atoms, 12 k-points, bands at 4 k-points): 50 to 53 s each on 4 vCPUs (Intel Xeon).", "HSE06 single point with unfolded bands (96 atoms, 1 k-point, bands at 3 k-points): 60 min on 32 vCPUs (Intel Xeon).", "Together these used 35 vCPU-hours.", "Of these, the runs added for a random alloy's supercell (methods run: r²SCAN+rVV10, a learned potential, HSE06, r²SCAN+rVV10+SOC) used 35 vCPU-hours.", "A calculation may also rest on runs that weren't added for it.", "Its runs, timed or not, include those on its pure end members."]}}